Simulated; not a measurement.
{"formula": "LaCr4C4", "space_group": "I4/m", "property": "relaxed structure and formation energy", "method": {"name": "r²SCAN", "program": "dft", "known_error": "On magnetic metals in our tests, it missed measured formation enthalpies by 0.08 eV per atom and volumes by 2% on average. Its competing phases and elements may have used any of our builds. Put on one zero, their energies agreed within 0.13 meV per atom in nine of ten, but about one magnetic run in fifty ended in another state."}, "notes": ["A learned potential took the relaxation's first steps, and DFT finished it. No distortion of lower symmetry was looked for, except any that an order of spins or orbitals brings, so the crystal may be unstable against one.", "The hull is built from a list of measured and predicted phases of these elements, in the same method. Most of those were relaxed by a learned potential and then loosely by DFT, which in a few left the potential's cell as it was.", "In our tests the cohesive energies of 22 transition metals missed by 0.4 eV per atom on average, and a compound carries its elements' errors in proportion.", "The states at the Fermi level are averaged over about 0.1 eV.", "Our list of phases has no other structure of this formula, so none was compared.", "r²SCAN puts the magnetic metals Cr, Fe and Co too low in energy beside many of their compounds, so one that has been made can seem unstable, most of all where that element is among its competing phases. In our tests, the formation energies of CoSb, Co₂P, Zr₂Co, HfCo₂, FeGe, FeSi and Cr₃Si lay about 0.1 to 0.2 eV per atom above measured ones, but those of Pt's alloys with Cr or Fe (CrPt₃, FePt, FePt₃ and Fe₃Pt) lay about as far below.", "r²SCAN can give a metal moments that are too large, or that the real one lacks, and can choose the wrong order."], "caution": "Some of these results are doubtful; see the notes after them.", "structure": {"cell": {"a": 7.914, "c": 3.321}, "sites": [["La", "2a", 0, 0, 0], ["Cr", "8h", 0.1783, 0.3649, 0], ["C", "8h", 0.2435, 0.6006, 0]], "relaxed_in": "r²SCAN", "before_relaxation": {"source": "a calculated one from the Open Quantum Materials Database", "space_group": "I4/m", "cell": {"a": 7.863, "c": 3.329}, "sites": [["La", "2a", 0, 0, 0], ["Cr", "8h", 0.1789, 0.3648, 0], ["C", "8h", 0.2444, 0.6018, 0]]}}, "values": {"formation_energy_eV_per_atom": -0.097, "energy_above_hull_meV_per_atom": 26, "cohesive_energy_eV_per_atom": 5.47, "band_gap_eV": 0.0, "states_at_fermi_level_per_eV_per_atom": 0.43, "unenhanced_sommerfeld_coefficient_mJ_per_K2_per_mol_of_atoms": 1.02, "density_g_per_cm3": 6.31, "volume_Å3_per_atom": 11.55, "magnetic_order": "antiferromagnetic", "kind_of_order_is_decided_in_this_method": true, "net_moment_μB_per_formula_unit": 0.0, "dimensions_of_bonding": 3, "is_polar": false, "nearest_neighbours_Å": {"Cr–C": 1.94, "La–C": 2.74}, "neighbours": {"La": "8 C at 2.74 Å, 12 Cr (4 at 3.21 and 8 at 3.22 Å) and 2 La at 3.32 Å [LaC₈ cube]", "Cr": "4 C (1 at 1.94, 2 at 1.97 and 1 at 2.00 Å), 6 Cr (2 at 2.71 and 4 at 3.00 Å) and 3 La (1 at 3.21 and 2 at 3.22 Å)", "C": "4 Cr (1 at 1.94, 2 at 1.97 and 1 at 2.00 Å) and 2 La at 2.74 Å"}, "lowest_mixture_of_other_formulas": [{"formula": "LaC4", "space_group": "C2/m", "share_of_atoms": 0.556, "formation_energy_eV_per_atom": -0.221, "structure_is_from": "our own calculations"}, {"formula": "Cr", "share_of_atoms": 0.444}], "energy_above_that_mixture_meV_per_atom": 26}, "notes_on_the_results": {"notes": ["Through its 8 C, La shares faces with 2 La, edges with 12 Cr, and corners with 8 Cr. Through its 4 C, Cr shares edges with 3 La and 2 Cr, and corners with 2 La and 8 Cr (Cr–C–Cr 101 to 167°).", "The formation energy is relative to double hcp La, antiferromagnetic bcc Cr and graphite.", "In its magnetic order, a distortion strains the crystal by up to 1.0% and shifts atoms by up to 0.04 Å, which is averaged out in the structure that is given."]}, "run_times": {"relaxation_and_ground_state": ["The learned potential PET-OMat, first guess at the structure, which DFT may not use (9 atoms): 14 s on 4 vCPUs (AMD EPYC).", "r²SCAN single point, 5 runs (9 atoms): from 9 s (375 k-points, light settings) to 14 s (320 k-points, spin-polarised, light settings) on 4 vCPUs (AMD EPYC), summing to 56 s.", "r²SCAN single point, 22 runs (spin-polarised): from 6 s (18 atoms, 160 k-points, light settings) to 61 s (36 atoms, 192 k-points, light settings) on 16 vCPUs (AMD EPYC), summing to 5.5 min.", "r²SCAN relaxation, 5 runs (spin-polarised): from 11 s (9 atoms, 375 k-points, 6 steps) to 29 s (18 atoms, 192 k-points, 8 steps) on 16 vCPUs (AMD EPYC), summing to 93 s.", "r²SCAN single point with band energies (18 atoms, 648 k-points, bands at 283 k-points, spin-polarised): 68 s on 16 vCPUs (AMD EPYC).", "Together these used 2.3 vCPU-hours."]}}